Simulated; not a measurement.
{"formula": "Sr6Co4O13", "space_group": "C2/m", "property": "orbital make-up of the electronic states", "method": {"name": "r²SCAN+U (U = 2.3 eV on Co), with Löwdin's projections of the states", "program": "our DFT code", "known_error": "In our tests on eleven compounds of Cr to Ni, VASP's U, which acts on other orbitals than our DFT code's, gave the d states 1 to 9 points more of the valence edge, in one made the lowest empty state another band's, and moved the d states' centre up by up to 0.4 eV and the anion's p down by up to 0.6 in the five where those were compared, while another choice of orbitals often changes a share by 10 to 60% of itself."}, "notes": ["Our DFT code projects the states on free atoms' orbitals, made orthogonal by Löwdin's method, and our own script averages over energy, so counts and shares are approximate.", "A shell's centre is the mean energy of the middle 80% of its filled states, over all its element's atoms, and its marks are the means around their 10% and 90% points. Its count includes its share of the bonds, so a formally empty shell has one too.", "What a shell has below the lowest energy that is counted, as in the 2s bands of N, O and F, is left out, so its count can be short.", "Energies are from the valence-band top, and states are counted down to −12 eV. A shell may have gaps between its marks, so its centre is a mean and needn't be a level. Weight in a distant band can pull a mark far out, and the centre too.", "The U lowers the filled states of the shell that it acts on and raises the empty ones, so these figures depend on its size.", "The shares of the highest filled and the lowest empty state are means over any states that are degenerate with them. Those within 0.3 eV can differ, since a flatter band nearby can outweigh that state.", "The rest of the states lies in shells that aren't named, such as most elements' outer s, or in no orbital, as between the atoms. Most metals' empty p shells aren't projected on, so their neighbours' counts and shares take in part of that weight.", "The empty d shell of Sr is projected on for the shares, and not for the counts.", "The d shell of Sr is wide enough to take in part of the neighbours' states, so its weight in the filled states can be too high.", "The remaining notes are on the crystal's structure and ground state.", "In our tests on oxides, the gap in r²SCAN with a U missed measured ones by 0.5 eV on average, and was about as often too wide as too narrow.", "r²SCAN+U can choose the wrong magnetic order, or give one to a crystal that really has none.", "With a U, an order of the d orbitals can distort a crystal far more than it really does."], "caution": "The crystal's structure or ground state is in some doubt; see the notes after the results.", "values": {"filled_shells": {"Co 3d": {"electrons_per_atom": 6.8, "centre_eV": -4.58, "lower_mark_eV": -6.5, "upper_mark_eV": -1.0}, "O 2p": {"electrons_per_atom": 5.2, "centre_eV": -2.15, "lower_mark_eV": -4.8, "upper_mark_eV": -0.5}}, "shares_within_0.3_eV_of_the_valence_band_top_percent": {"O 2p": 72, "Co 3d": 22, "Sr 4d": 2, "the rest": 3}, "shares_within_0.3_eV_of_the_conduction_band_bottom_percent": {"Co 3d": 46, "O 2p": 46, "Sr 4d": 2, "the rest": 6}, "shares_of_the_highest_filled_state_percent": {"O 2p": 71, "Co 3d": 23, "Sr 4d": 2, "the rest": 4}, "shares_of_the_lowest_empty_state_percent": {"O 2p": 47, "Co 3d": 44, "Sr 4d": 2, "the rest": 7}}, "structure": {"cell": {"a": 19.788, "b": 5.513, "c": 5.505, "beta": 90.24}, "sites": [["Sr", "2a", 0, 0, 0], ["Sr", "2d", 0, 0.5, 0.5], ["Sr", "4i", 0.1798, 0, 0.9985], ["Sr", "4i", 0.3227, 0, 0.4998], ["Co", "4i", 0.1061, 0, 0.5001], ["Co", "4i", 0.4054, 0, 0.0017], ["O", "2b", 0, 0.5, 0], ["O", "4i", 0.1998, 0, 0.4994], ["O", "4i", 0.311, 0, 0.0011], ["O", "8j", 0.0887, 0.2343, 0.7352], ["O", "8j", 0.0907, 0.2346, 0.2628]], "relaxed_in": "r²SCAN+U (U = 2.3 eV on Co)", "starting_structure": "a calculated one from the Materials Project"}, "ground_state": {"method": "r²SCAN+U", "program": "our DFT code", "energy_above_hull_meV_per_atom": 19, "magnetic_order": "antiferromagnetic", "kind_of_order_is_decided_in_this_method": false}, "notes_on_the_results": {"notes": ["The remaining notes are on the crystal's structure and ground state.", "The crystal's structure is within 0.1 Å of space group Cmmm.", "The crystal's relaxation began in space group Cmmm with 23 atoms in the primitive cell, and didn't keep that symmetry.", "The electrons with a U may settle in several states, and this is the lowest that a search found in this cell."]}, "run_times": {"this_property": ["Our DFT code, r²SCAN+U single point with density of states, 2 runs (46 atoms, 108 k-points, 726-point k-mesh for the density of states, spin-polarised): 10 to 15 min each on 16 vCPUs (AMD EPYC).", "Of these, the runs added for the analysis of the shells (methods run: r²SCAN+U) used 2.7 vCPU-hours.", "Of these, the runs added for the analysis of the band edges (methods run: r²SCAN+U) used 3.9 vCPU-hours.", "A calculation may also rest on runs that weren't added for it."]}}